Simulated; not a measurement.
{"formula": "ScNiC2", "space_group": "P4/nmm", "property": "vacancy", "of": {"defect": "Sc vacancy", "ends_as": "Ni on Sc's site beside a vacancy of Ni", "charge": 0}, "method": {"name": "r²SCAN supercell, relaxed in a fixed cell", "program": "dft", "known_error": "In 25 pure metals the vacancy's energy was 0.3 eV from the measured one on average and up to 1.1 eV off; no alloy or metallic compound was checked, and of magnetic compounds only two oxides, whose O vacancies were 0.3 and 0.9 eV too high."}, "notes": ["It is in a supercell of 64 atoms that repeats every 9.5 Å.", "In the compound the chemical potential of Sc is at most its element's, and wherever it is lower, the vacancy costs less by as much.", "The remaining notes are on the crystal's structure and ground state.", "A real form can lie above another if it is made at high pressure or temperature. DFT can also misrank two forms, as r²SCAN puts rutile above anatase, and hcp Co above bcc."], "caution": "Some of these results are doubtful; see the notes after them.", "structure": {"origin_choice": 2, "cell": {"a": 3.347, "c": 7.257}, "sites": [["Sc", "2c", 0.25, 0.25, 0.3429], ["Ni", "2a", 0.75, 0.25, 0], ["C", "2c", 0.25, 0.25, 0.6466], ["C", "2c", 0.25, 0.25, 0.8355]], "relaxed_in": "r²SCAN", "starting_structure": "a calculated one from the Materials Project"}, "values": {"formation_energy_with_its_atom_put_in_its_element_eV": 4.9, "the_same_with_no_atom_moved_eV": 5.48, "element_as": "hcp Sc (space group P6_3/mmc, ferromagnetic in r²SCAN, unlike the real metal; the moments lower that metal by about 40 meV per Sc atom)", "change_of_net_moment_muB": 0.0}, "ground_state": {"method": "r²SCAN", "program": "dft", "energy_above_hull_meV_per_atom": 19, "magnetic_order": "none"}, "notes_on_the_results": {"notes": ["The energy with no atom moved is rough, since it adds the gain by relaxing as found on the relaxation's coarser k-points.", "Relaxing moves the nearest atoms: 5 C by between 0.09 Å inwards and 0.08 Å outwards. One Ni atom moves into the empty site and leaves its own, so the defect is an antisite beside a vacancy of Ni. The distances that shorten by 0.4 Å or more, to under 3.6 Å, are 1 C–Ni from 4.98 to 1.84 Å, 2 Ni–Sc from 5.05 to 2.84 Å, 2 C–Ni from 3.06 to 2.08 Å, 2 Ni–Sc from 6.06 to 3.16 Å, 2 Ni–Sc from 4.49 to 3.36 Å, 2 C–Ni from 4.54 to 2.64 Å and 4 more, which may include new bonds.", "The final run's finer k-points raised the vacancy's energy by 0.10 eV, which is included. A learned potential (PET-OMat) gave DFT its first guess, and found no other low minimum by pushing the atoms around this vacancy. The potential also relaxed nearby atoms of other elements into the empty site. Only its lowest result was a further starting structure for DFT, with one Ni moved in from 3.0 Å away. That led to the lowest form, in which that Ni ends 0.6 Å from the site. No run began with a new bond between the anions around the site that the Ni left, which might lower the form with the moved Ni. A form with the site still empty could persist behind a barrier, which wasn't calculated. Such a search can miss a still lower form. Also relaxed: the same site from its first guess, 0.26 eV higher (its largest move is C's 0.16 Å).", "The remaining notes are on the crystal's structure and ground state.", "The crystal lies 19 meV per atom above another structure of this formula, one built by analogy with a form of LuNiC₂, in space group Amm2."]}, "run_times": {"this_property": ["The learned potential PET-OMat, relaxations of a supercell with a vacancy (63 atoms, 1 defect position): 56 s on 16 vCPUs (AMD EPYC).", "r²SCAN relaxation in a fixed cell (63 atoms, 3×3×3 k-mesh, 5 steps): 29 s on 16 vCPUs (Intel Xeon).", "r²SCAN single point, 4 runs (63 atoms): from 22 s (3×3×3 k-mesh) to 96 s (6×6×6 k-mesh) on 16 vCPUs (Intel Xeon), summing to 3.3 min.", "r²SCAN single point, 2 runs (8 atoms): 4 s (216 k-points) and 12 s (1,728 k-points) on 4 vCPUs (Intel Xeon).", "r²SCAN relaxation in a fixed cell, 2 runs (3×3×3 k-mesh): 4.0 min (64 atoms, 5 steps) and 7.4 min (63 atoms, 6 steps) on 4 vCPUs (Intel Xeon).", "r²SCAN single point, 2 runs (63 atoms, 3×3×3 k-mesh, spin-polarised): 6.3 to 17 min each on 4 vCPUs (Intel Xeon).", "r²SCAN single point (63 atoms, 6×6×6 k-mesh): 4.4 min on 16 vCPUs (Intel Xeon).", "Together these used 4.7 vCPU-hours.", "Its runs, timed or not, include those on the perfect crystal, but not any shared ones behind its element's energy.", "Besides those, the learned potential PET-OMat, relaxations with an atom of another element moved into the empty site: 7 min on 16 vCPUs (AMD EPYC), for 64 vacancies at once."]}}